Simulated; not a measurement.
{"formula": "Sn2GeF6", "space_group": "P-1", "property": "electric field gradients and quadrupole couplings", "method": {"name": "r²SCAN", "program": "dft", "known_error": "In our tests on 74 crystals, 83 quadrupole couplings of various elements lay typically 10% from the measured ones, and within 25% four times in five, though small ones can be far off."}, "notes": ["The gradients are for atoms at rest. Vzz is the tensor's principal value of largest size. A coupling is the size of eQVzz/h, for the isotope's tabulated quadrupole moment Q (Stone, IAEA, INDC(NDS)-0833, 2021). A site's number counts its element's sites in the structure's order.", "Spin–orbit coupling is left out, which can move the gradients at and beside Sn. In our tests it moved some heavy elements' by next to nothing, and Bi's in Bi₂Se₃ by over half.", "The remaining notes are on the crystal's structure and ground state.", "The gap of a halide in r²SCAN is typically 25 to 35% too narrow, by our tests."], "values": {"sites": {"Sn1": {"Vzz_1e21_V_per_m2": -25.2, "asymmetry": 0.13}, "Sn2": {"Vzz_1e21_V_per_m2": -23.8, "asymmetry": 0.48}, "Ge": {"Vzz_1e21_V_per_m2": -17.4, "asymmetry": 0.19, "Vzz_axis": "at 47° to its shortest bond (to F)", "isotope": "73Ge", "quadrupole_coupling_size_MHz": 82.4, "highest_NQR_line_MHz": 13.7}, "F1": {"Vzz_1e21_V_per_m2": 8.13, "asymmetry": 0.45}, "F2": {"Vzz_1e21_V_per_m2": 8.05, "asymmetry": 0.45}, "F3": {"Vzz_1e21_V_per_m2": 12.2, "asymmetry": 0.07}, "F4": {"Vzz_1e21_V_per_m2": 9.86, "asymmetry": 0.4}, "F5": {"Vzz_1e21_V_per_m2": 12.0, "asymmetry": 0.3}, "F6": {"Vzz_1e21_V_per_m2": 11.4, "asymmetry": 0.06}}}, "structure": {"cell": {"a": 6.992, "b": 7.176, "c": 7.226, "alpha": 86.64, "beta": 85.49, "gamma": 62.11}, "sites": [["Sn", "2i", 0.0809, 0.0355, 0.2592], ["Sn", "2i", 0.4148, 0.3654, 0.2692], ["Ge", "2i", 0.2606, 0.2751, 0.8008], ["F", "2i", 0.1266, 0.3499, 0.2736], ["F", "2i", 0.1751, 1.0119, 0.5245], ["F", "2i", 0.2286, 0.6901, 0.2856], ["F", "2i", 0.3252, 0.442, 0.9493], ["F", "2i", 0.3317, 0.3984, 0.5909], ["F", "2i", 0.4404, 0.9372, 0.1949]], "relaxed_in": "r²SCAN", "starting_structure": "a calculated one from the Alexandria database"}, "ground_state": {"method": "r²SCAN", "program": "dft", "energy_above_hull_meV_per_atom": 34, "magnetic_order": "none"}, "notes_on_the_results": {"notes": ["By Löwdin's projections, Ge's p orbital along the axis of Vzz holds 0.63 electrons, and the two across it 0.33 each on average. These counts move charge from anions to cations, so they compare only between sites with like neighbours, and to about 0.03 electron. In our tests such counts followed large changes of a gradient, but not always those of about 10%."]}, "run_times": {"this_property": ["r²SCAN single point with electric field gradients (18 atoms, 140 k-points): 13 s on 16 vCPUs (AMD EPYC).", "r²SCAN single point (18 atoms, 140 k-points): 17 s on 16 vCPUs (AMD EPYC).", "Together these used 8.0 vCPU-minutes."]}}